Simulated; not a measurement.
{"formula": "SrLa2Zn6", "space_group": "P6/mmm", "property": "relaxed structure and formation energy", "method": {"name": "r²SCAN", "program": "dft", "known_error": "On alloys and other crystals with few anions or none in our tests, it missed measured formation enthalpies by 0.05 eV per atom and volumes by 1.5% on average. Its competing phases and elements may have used one too. Put on one zero, their energies agreed within 0.13 meV per atom in nine of ten, but about one magnetic run in fifty ended in another state."}, "notes": ["The hull is built from a list of measured and predicted phases of these elements, in the same method. Most of those were relaxed by a learned potential and then loosely by DFT, which in a few left the potential's cell as it was.", "The states at the Fermi level are averaged over about 0.1 eV.", "The formation energy is relative to fcc Sr (ferromagnetic in r²SCAN, unlike the real metal; the moments lower that metal by about 8 meV per Sr atom), double hcp La and hcp Zn.", "Our list of phases has no other structure of this formula, so none was compared."], "values": {"formation_energy_eV_per_atom": -0.32, "energy_above_hull_meV_per_atom": 28, "cohesive_energy_eV_per_atom": 2.37, "band_gap_eV": 0.0, "states_at_fermi_level_per_eV_per_atom": 0.87, "unenhanced_sommerfeld_coefficient_mJ_per_K2_per_mol_of_atoms": 2.05, "density_g_per_cm3": 6.0, "volume_Å3_per_atom": 23.31, "magnetic_order": "none", "dimensions_of_bonding": 3, "is_polar": false, "nearest_neighbours_Å": {"Zn–Zn": 2.64, "La–Zn": 3.27, "Sr–Zn": 3.27}, "neighbours": {"Sr": "12 Zn at 3.27 Å and 2 Sr at 3.84 Å", "La": "12 Zn at 3.27 Å and 2 La at 3.84 Å", "Zn": "3 Zn (1 at 2.64 and 2 at 2.65 Å), 4 La at 3.27 Å and 2 Sr at 3.27 Å"}, "lowest_mixture_of_other_formulas": [{"formula": "SrLaZn4", "space_group": "P6/mmm", "share_of_atoms": 0.667, "formation_energy_eV_per_atom": -0.323, "structure_is_by_analogy": true}, {"formula": "LaZn2", "space_group": "Imma", "share_of_atoms": 0.333, "formation_energy_eV_per_atom": -0.4, "structure_is_from": "the Materials Project"}], "energy_above_that_mixture_meV_per_atom": 28}, "structure": {"cell": {"a": 7.945, "c": 3.838}, "sites": [["Sr", "1a", 0, 0, 0], ["La", "2c", "1/3", "2/3", 0], ["Zn", "6k", 0.3337, 0, 0.5]], "relaxed_in": "r²SCAN", "before_relaxation": {"source": "a calculated one from the Alexandria database", "space_group": "P6/mmm", "cell": {"a": 8.066, "c": 3.759}, "sites": [["Sr", "1a", 0, 0, 0], ["La", "2c", "1/3", "2/3", 0], ["Zn", "6k", 0.3342, 0, 0.5]]}}, "notes_on_the_results": {"notes": ["DFT reaches this structure both by itself and after a learned potential has taken the relaxation's first steps. No distortion of lower symmetry was looked for, except any that an order of spins or orbitals brings, so the crystal may be unstable against one.", "Weak moments appear on a coarse mesh of k-points, but not on the finest."]}, "run_times": {"relaxation_and_ground_state": ["The learned potential PET-MAD, first guess at the structure, which DFT may not use (9 atoms): 11 s on 4 vCPUs (Intel Xeon).", "r²SCAN single point, 9 runs (9 atoms): from 6 s (225 k-points, light settings) to 53 s (225 k-points, spin-polarised, light settings) on 4 vCPUs (AMD EPYC), summing to 3.0 min.", "r²SCAN single point, 4 runs (spin-polarised): from 7 s (18 atoms, 5×5×5 k-mesh, light settings) to 22 s (18 atoms, 162 k-points, light settings) on 16 vCPUs (AMD EPYC), summing to 61 s.", "r²SCAN relaxation, 5 runs (9 atoms): from 13 s (637 k-points, 5 steps) to 49 s (637 k-points, spin-polarised, 6 steps) on 16 vCPUs (AMD EPYC), summing to 2.4 min.", "r²SCAN relaxation (9 atoms, 112 k-points, 4 steps): 16 s on 4 vCPUs (AMD EPYC).", "r²SCAN single point with band energies (9 atoms, 250 k-points, bands at 128 k-points): 10 s on 16 vCPUs (AMD EPYC).", "Together these used 70 vCPU-minutes."]}}